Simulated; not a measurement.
{"step": "Al(N(CH3)2)* → Al* + N(CH3)2*", "covered_by": "Al*, 16 in the cell, or 15.8 a nm²", "face": "RhAl(110)", "about": "Part of a network of reactions for the thermal atomic layer deposition of RhAl on itself. The slab was cut from the crystal at rev-vdW-DF2's lattice (a = 2.990 Å), and is 6.4 Å thick, with its lowest 50% of atoms held and Al and Rh outermost. In rev-vdW-DF2 it had the lowest surface energy of 8 endings of 5 low-index faces that aren't polar, each in its smallest cell, at chemical potentials midway between those of the film's equilibria with its two neighbouring solids. In rev-vdW-DF2's tests of this slab with Cl, CO and an adatom, a finer k-mesh than the energies' moved an energy of adsorption by up to 0.04 eV (2.3%), a wider cell (where the site was the same) by 0.009 eV (0.5%), and more held layers by 0.06 eV (3.7%), where the percentages are of those energies' mean size.", "method": "Plane-wave PAW DFT in our DFT code. rev-vdW-DF2 made the structures and vibrations, from starts that learned potentials proposed, and r²SCAN+rVV10, optB88-vdW and RPBE are single points on those structures. optB88-vdW is close kin to rev-vdW-DF2, so their agreement shows little. RPBE has no dispersion, so it binds large fragments too weakly, to the slab and to each other. A star marks what is adsorbed. Energies are electronic, with no zero-point energy unless they say so. PET-MAD ran with D3 dispersion. The slab is Al32Rh32, with its lowest 32 atoms held, in a cell of 1.01 nm² by 27.5 Å, with a dipole correction. Its k-mesh is 2×2 shifted for structures and 3×3 for energies, which are extrapolated from a Gaussian smearing of 0.2 eV. Each energy had a search for lower electronic states. rev-vdW-DF2's also tested for a magnet, and the other methods have spin only where it found one. In a bond or a structure the slab's atoms are marked (s) and the layer's (l), and z is from the slab's highest atom under the layer alone. Atoms count as bonded within 1.22 times the sum of their covalent radii plus 0.1 Å, and hollows of different stacking aren't told apart. Wavenumbers are with the slab held still, so by the reduced mass the stretch of a bond to one of its atoms is too low, by up to about half where that atom is much the lighter. The layer is held still too, so the stretch of a heavy atom's bond to one of its light atoms can be several times too low. The layer serves as the surface. Its atoms stay near their places in the lowest arrangement found in which all touch the slab, and none of the slab's moves by over about 1.8 Å. Each energy is taken against that layer alone. Whatever the equation names is added to the whole layer. Whether such a layer would form, or last at a process's temperature, isn't tested here. Each reactant and product is at its lowest found, in a cell of its own with the whole layer.", "the_layer_alone_in_rev-vdW-DF2": {"copies_by_their_bonds": {"Al to 1 Al and 1 Rh": 4, "Al to 1 Al and 2 Rh": 4, "Al to 2 Al and 1 Rh": 4, "Al to 2 Al": 2, "Al to 2 Al and 2 Rh": 2}, "contacts_of_bonding_length_between_copies": {"Al–Al": 48}}, "search": "The learned potential PET-MAD began 18 scans and 40 guesses with the bonds half made, and refined the lowest. DFT tried 3 of its lowest paths, and a lower one may exist. Moves between sites are taken to be faster than the step.", "known_errors": ["Against 15 barriers of small molecules on Ru, Rh, Ir and NiAl, derived from measurements (three are those of functionals that match molecular beams, one of them RPBE), the mean absolute error was 0.41 eV (46% of the mean size) in rev-vdW-DF2, 0.50 (55%) in r²SCAN+rVV10, 0.35 (39%) in optB88-vdW and 0.16 (18%) in RPBE. On average rev-vdW-DF2 put the 7 from the gas 0.56 eV (77%) too low, the 5 splittings on the surface 0.29 eV (31%) too low and the 3 recombinations 0.28 eV (22%) too high. In rev-vdW-DF2, 29 differences between them of over 0.2 eV (0.87 on average) were 58% off, and 86% had the right sign. So rev-vdW-DF2 missed our pass mark (0.2 eV and 25%, with differences under 50% off and 85% right in sign). RPBE met it. Trends between faces are barely tested. No measured case had a halogen, a precursor or a large ligand, or was on Mo or a silicide.", "In all 26 whole reactions that were checked against tabulated enthalpies (of metal halides, carbonyls and RuO₄), all four methods put the way from the gaseous precursor to the film too far uphill, by a mean 1.6 to 1.9 eV a molecule (47% to 57% of the mean size). Their spread doesn't show this error, and how it's shared among the steps is unknown.", "That check is of clean faces. Among spectators only two values were checked, water's binding among O on Ru and CO's barrier to burning among O on Rh (with 0.44 of a layer, against the measured 0.5), and the mean absolute error was 0.18 eV (20% of the mean size) in rev-vdW-DF2, 0.33 (37%) in r²SCAN+rVV10, 0.18 (21%) in optB88-vdW and 0.27 (30%) in RPBE. These are too few for a pass.", "A lower arrangement may exist. A fragment that is no step's reactant has seldom had such a start.", "Of 161 random states and tops on covered faces, a search twice as long from another seed found one lower by over 0.1 eV for 29 (18%), by 1.12 eV at most, and only a higher one for 25. It found one for 1 of the 2 that had none.", "In 14 random cases with no spin in the narrower cells, VASP's r²SCAN+rVV10 gave the saddles' heights over their two ends within 0.008 eV of this program's on average (1.0% of their mean size), and 0.04 eV at worst."], "outcome": "The top is a saddle that was converged on DFT's forces, with a negative curvature along its mode. DFT relaxations from its two sides gave the structures before and after it. Those could stop at 0.05 eV/Å, so either may be a shelf and no true minimum.", "top_above_the_reactants_eV": {"covered": {"rev-vdW-DF2": 0.49, "r²SCAN+rVV10": 0.65, "optB88-vdW": 0.45, "RPBE": 0.4, "range": "0.25 eV, 50% of their mean size (0.20 eV without RPBE)"}, "clean": {"rev-vdW-DF2": 1.16, "r²SCAN+rVV10": 1.26, "optB88-vdW": 1.18, "RPBE": 1.75}}, "top_above_the_products_eV": {"covered": {"rev-vdW-DF2": 0.13, "r²SCAN+rVV10": 0.13, "optB88-vdW": 0.15, "RPBE": 0.04, "range": "0.11 eV, 98% of their mean size (0.02 eV without RPBE)"}, "clean": {"rev-vdW-DF2": 0.35, "r²SCAN+rVV10": 0.39, "optB88-vdW": 0.34, "RPBE": 0.31}}, "reaction_energy_eV": {"covered": {"rev-vdW-DF2": 0.35, "r²SCAN+rVV10": 0.53, "optB88-vdW": 0.3, "RPBE": 0.36, "range": "0.23 eV, 60% of their mean size (0.23 eV without RPBE)", "signs": "agree"}, "clean": {"rev-vdW-DF2": 0.8, "r²SCAN+rVV10": 0.86, "optB88-vdW": 0.84, "RPBE": 1.44}}, "rise_of_the_top_from_the_clean_face_eV": {"rev-vdW-DF2": 0.36, "r²SCAN+rVV10": 0.78, "optB88-vdW": 0.19, "RPBE": -0.12, "range": "0.90 eV, 248% of their mean size (0.59 eV without RPBE)", "signs": "differ, but only by RPBE's"}, "rates": {"about": "By transition-state theory, at kT/h over the highest in free energy of the top and the two sides, with no tunnelling, diffusion or count of equivalent paths. Where two fragments meet, a constant is per site, and is to be multiplied by both coverages. The adsorbate's atoms vibrate harmonically on a rigid slab, with imaginary modes and those under 50 cm⁻¹ raised to that, which understates the entropy of what is loosely bound. They leave out the layer's own vibrations and the entropy of its arrangements.", "°C": [200, 300, 400], "forward": {"rev-vdW-DF2_zero_point_change_to_the_top_eV": -0.04, "rev-vdW-DF2_prefactor_over_the_top_at_300_°C_per_s": "2.4e+13", "log10_rate_constant_per_s": {"rev-vdW-DF2": [8.6, 9.5, 10.1], "r²SCAN+rVV10": [6.8, 8.0, 8.8], "optB88-vdW": [9.0, 9.8, 10.4], "RPBE": [9.4, 10.1, 10.6], "range": [2.6, 2.1, 1.8], "range_without_RPBE": [2.2, 1.8, 1.6]}}, "backward": {"rev-vdW-DF2_zero_point_change_to_the_top_eV": -0.03, "rev-vdW-DF2_prefactor_over_the_top_at_300_°C_per_s": "1.9e+13", "log10_rate_constant_per_s": {"rev-vdW-DF2": [12.2, 12.4, 12.6], "r²SCAN+rVV10": [12.3, 12.5, 12.6], "optB88-vdW": [12.0, 12.3, 12.5], "RPBE": [13.0, 13.1, 13.1], "range": [1.0, 0.8, 0.6], "range_without_RPBE": [0.3, 0.2, 0.1]}}}, "in_rev-vdW-DF2": {"apart": {"Al(N(CH3)2)*": "Al to 5 Al; N to 1 Al", "Al*": "Al to 4 Al", "N(CH3)2*": "N to 2 Al"}, "along_the_path": {"before": {"eV_against_the_top_on_the_structures_mesh": -0.44, "parting_Al1–N6_Å": 2.03, "bonded": "Al to 4 Al; N to 1 Al"}, "top": {"eV_against_the_top_on_the_structures_mesh": 0.0, "parting_Al1–N6_Å": 3.04, "bonded": "Al to 4 Al; N to 1 Al"}, "after": {"eV_against_the_top_on_the_structures_mesh": -0.04, "parting_Al1–N6_Å": 3.84, "bonded": "Al to 4 Al; N to 1 Al"}}, "at_the_top": {"bonds_to_the_slab_Å": {"Al1–Al(l)": [2.61, 2.69, 2.75, 3.12], "N6–Al(l)": [1.84]}, "own_bonds_Å": {"C2–N6": 1.46, "N6–C7": 1.46}, "bader_charge_e": "not given, as its basins were doubtful", "work_function_eV": {"the_layer_alone": 4.21, "with_it": 4.11}, "wavenumbers_cm-1": "58i 61 67 90 151 180 207 223 226 253 284 496 939 1043 1072 1115 1140 1230 1391 1413 1415 1424 1443 1459 2856 2858 2895 2904 2964 2972", "structure_Å": "Al1 0.00 0.00 4.32; C2 1.01 -3.08 6.15; H3 1.62 -3.84 6.68; H4 0.23 -3.61 5.57; H5 0.50 -2.46 6.92; N6 1.82 -2.24 5.27; C7 2.86 -1.53 6.00; H8 3.57 -2.22 6.49; H9 3.43 -0.87 5.33; H10 2.41 -0.90 6.80; Al(l) -1.58 -1.84 3.37; Al(l) 0.66 -0.92 1.89; Al(l) -2.27 0.52 2.25; Al(l) -0.34 2.24 2.77; Al(l) 2.02 -2.67 3.49"}}, "notes": ["The equation's Al* is a further atom on the whole layer, which is often bound more weakly than the layer's own, and its coverage isn't the layer's."], "doubts": ["Some of these results are doubtful; see the notes after them."], "notes_on_the_results": {"doubts": ["Al(N(CH3)2)* moves an atom of the slab or the layer by 1.05 Å, so it doesn't simply lie on the face as that was cut.", "Al* moves distant atoms of the slab or the layer by up to 0.61 Å, so its energy may include a change of the face itself.", "N(CH3)2* moves distant atoms of the slab or the layer by up to 0.41 Å, so its energy may include a change of the face itself.", "The top moves an atom of the slab or the layer by 1.38 Å, so it doesn't simply lie on the face as that was cut."]}, "run_times": ["a search for a fragment's layers with the learned potential PET-MAD (84 atoms): 952 s on 16 vCPUs (AMD EPYC).", "anneals by molecular dynamics, and relaxations with a learned potential, and not DFT (80 atoms): 127 s on one shared H100.", "relaxations with a learned potential, and not DFT (80 atoms): 1 s on one shared H100.", "rev-vdW-DF2 relaxation of a slab in our DFT code, 3 runs (80 atoms): 39 to 83 s each on 16 vCPUs (AMD EPYC).", "rev-vdW-DF2 single point on a slab in our DFT code, with a search for lower electronic states, 4 runs (80 to 90 atoms): 32 to 547 s each on 16 vCPUs (AMD EPYC, Intel Xeon).", "a search for a fragment's poses with the learned potential PET-MAD (90 atoms): 825 s on 16 vCPUs (AMD EPYC).", "a search for a step's saddles with the learned potential PET-MAD (90 atoms): 2,096 s on 16 vCPUs (Intel Xeon).", "rev-vdW-DF2 search for a saddle and its ends in our DFT code, with the learned potential PET-MAD choosing the steps (90 atoms): 1,763 s on 16 vCPUs (Intel Xeon).", "r²SCAN+rVV10 single point on a slab in our DFT code, with a search for lower electronic states, 2 runs (80 to 90 atoms): 232 to 458 s each on 16 vCPUs (Intel Xeon).", "optB88-vdW single point on a slab in our DFT code, with a search for lower electronic states, 2 runs (80 to 90 atoms): 44 to 57 s each on 16 vCPUs (AMD EPYC, Intel Xeon).", "RPBE single point on a slab in our DFT code, with a search for lower electronic states, 2 runs (80 to 90 atoms): 55 to 56 s each on 16 vCPUs (AMD EPYC, Intel Xeon).", "rev-vdW-DF2 force constants of an adsorbate by finite differences in our DFT code, 2 runs (90 atoms): 392 to 487 s each on 16 vCPUs (AMD EPYC)."]}